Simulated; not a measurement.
{"formula": "Sr3MgSi2O8", "space_group": "C2/c", "property": "band gap", "method": {"name": "HSE06, without phonons or spin–orbit coupling, but for the values that name the coupling", "program": "dft"}, "structure": {"cell": {"a": 9.446, "b": 5.458, "c": 13.887, "beta": 90.84}, "sites": [["Sr", "4e", 0, 0.0552, 0.25], ["Sr", "8f", 0.1728, 0.4836, 0.5875], ["Mg", "4a", 0, 0, 0], ["Si", "8f", 0.1603, 0.4885, 0.8652], ["O", "8f", 0.0766, 0.2919, 0.4231], ["O", "8f", 0.0758, 0.233, 0.8867], ["O", "8f", 0.1712, 0.4278, 0.2549], ["O", "8f", 0.1837, 0.0308, 0.0817]], "relaxed_in": "r²SCAN", "starting_structure": "a calculated one from the Materials Project"}, "values": {"band_gap_eV": 6.58, "gap_type": "direct", "valence_top_at": "Γ", "conduction_bottom_at": "Γ", "least_direct_gap_eV": 6.58, "band_gap_with_spin_orbit_eV": 6.58}, "measured": ["Measured on Sr3MgSi2O8 (monoclinic P21/a, P21/c): band gap 5.96 eV (powder, diffuse reflectance spectroscopy)."], "ground_state": {"method": "r²SCAN", "program": "dft", "energy_above_hull_meV_per_atom": 0, "band_gap_eV": 5.62, "magnetic_order": "none"}, "notes_on_the_results": {"notes": ["Spin–orbit coupling doesn't change the gap in r²SCAN on this structure, and so is taken not to change HSE06's."], "on_the_method": {"known_error": "In our tests on 19 crystals other than halides to which it gave over 6 eV, HSE06 missed the measured gap, mostly an edge of absorption, by 0.65 eV on average, and was usually too narrow."}}, "run_times": {"this_property": ["HSE06 single point with band energies (28 atoms, 24 k-points, bands at 2 k-points): 27 s on 16 vCPUs (AMD EPYC).", "r²SCAN+SOC single point with band energies (28 atoms, 32 k-points, with a search for the band edges over many further k-points): 29 s on 16 vCPUs (AMD EPYC).", "Together these used 15 vCPU-minutes.", "Of these, the runs added for a study of the band edges with spin–orbit coupling (methods run: r²SCAN+SOC) used 7.7 vCPU-minutes.", "A calculation may also rest on runs that weren't added for it."]}}